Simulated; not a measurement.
{"formula": "Sr2Au6Sn3", "space_group": "P-62m", "property": "optical response and colour of a metal", "method": {"name": "r²SCAN", "program": "dft", "known_error": "In our tests on 21 metals, its reflectance near 633 nm missed the measured one by 4 percentage points in the median, but by 19 to 28 in copper, TiN and AuAl₂, and in an earlier test by 38 in VN."}, "notes": ["The spectrum is that of independent particles, without local fields or spin–orbit coupling. The free electrons' damping isn't calculated, but taken as 0.1 eV. The transitions between bands are smeared by 0.1 eV, and their lifetimes, which would smooth peaks and dips, are left out.", "A reflectance is a flat surface's at normal incidence, and the colour is that of its mirror reflection in daylight. They and ε are means over polarisations. The film is free-standing and has that mean ε, and the sunlight is AM1.5G. The sphere is far smaller than the wavelength, and a value for a range is a mean over photon energy.", "r²SCAN puts the filled d bands of Au too high, so any transitions from them begin too low, in a true metal by some tenths of an eV.", "The lowest plasmon is taken as the first energy at which ε₁ rises through zero with an ε₂ under 2, or under 5 if that zero is sharp. The strongest peak of energy loss can lie far higher. Over 8 eV ε₁ often grazes zero, so the plasmon can be many eV wide, and another zero could have counted. Its energy hasn't been tested against measurement."], "values": {"unscreened_plasma_energy_of_free_electrons_eV": 3.69, "least_unscreened_plasma_energy_over_polarisations_eV": 3.12, "polarisation_of_plasmon_and_onset": "along c", "lowest_plasmon_eV": 11.09, "interband_onset_eV": null, "reflectance_percent": {"450 nm": 47, "550 nm": 56, "633 nm": 58, "650 nm": 59}, "permittivity_at_633_nm": {"ε1": -6.8, "ε2": 18}, "interband_ε2": {"0.5 eV": 70, "0.75 eV": 45, "1 eV": 40, "1.25 eV": 26, "1.5 eV": 26, "2 eV": 17, "3 eV": 10, "5 eV": 4.9}, "plasmonic_quality_−ε1/ε2_at_633_nm": 0.39, "colour_CIELAB": {"L*": 80, "a*": -1, "b*": 8, "C*": 8}, "sunlight_absorbed_by_an_opaque_piece_percent": 38, "daylight_through_a_10_nm_film_percent": 34, "width_of_hyperbolic_range_eV": 0.0, "absorption_of_a_small_sphere_in_water_um2_per_um3": {"400 to 700 nm": 23, "700 to 1350 nm": 5.2}, "mean_interband_ε2_from_800_to_2500_nm": 39}, "structure": {"cell": {"a": 8.143, "c": 4.746}, "sites": [["Sr", "2c", "1/3", "2/3", 0], ["Au", "3f", 0.1984, 0, 0], ["Au", "3g", 0.6807, 0, 0.5], ["Sn", "3g", 0.3522, 0, 0.5]], "relaxed_in": "r²SCAN", "starting_structure": "a guess, made by putting other elements into a known structure and scaling its cell"}, "ground_state": {"method": "r²SCAN", "program": "dft", "energy_above_hull_meV_per_atom": 58, "magnetic_order": "none"}, "notes_on_the_results": {"notes": ["The free electrons' plasma energy is 3.69 eV (3.1 across c and 4.6 along c). The plasmon is given for light polarised along c, where the crystal conducts best. That polarisation's ε₁ first rises through zero at 2.10 eV, but with an ε₂ of 6.8 that is too damped to count as a plasmon. The lowest zero that is sharp, or has little loss, is the plasmon at 11.09 eV.", "For light polarised along c, the ε₂ of the transitions between bands is already over 1 at 0.3 eV, the lowest energy that is looked at, so no onset is given. A clear window, in which it stays under 1 just above the plasmon, is looked for only where the plasmon lies under 5 eV.", "At 633 nm, by axis, ε is −8.8 + 23i across c and −2.9 + 6.8i along c. Depending on the polarisation, it reflects 64% across c and 47% along c, a contrast of 17 points.", "The absorption of a small sphere of it in water has no strong, clear peak between 0.5 and 5 eV, but rises to 90 μm² per μm³ by 5 eV. The sphere's plasmon needs ε₁ near −3.5 and a small ε₂.", "From 2.10 eV to 2.60 eV, ε₁ is negative for one polarisation and positive for another, and that is the widest of several such stretches. But to count as hyperbolic it has to be larger in size than ε₂ in both, and no such range is 0.05 eV wide. Within that stretch it comes nearest at 2.36 eV, where ε is −8.2 + 9.7i across c and 5.0 + 10i along c."]}, "run_times": {"this_property": ["r²SCAN single point with independent-particle optics (11 atoms, 243 k-points, 176 bands, k·p interpolation between the k-points): 4.1 min on 4 vCPUs (Intel Xeon)."]}}